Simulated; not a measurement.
{"formula": "K2InAsCl6", "space_group": "R3", "property": "relaxed structure and formation energy", "method": {"name": "r²SCAN+rVV10", "program": "dft"}, "notes": ["The hull is built from a list of measured and predicted phases of these elements, in the same method. Most of those were relaxed by a learned potential and then loosely by DFT, which in a few left the potential's cell as it was.", "A label such as K1 counts that element's sites, in the structure's order.", "The formation energy is relative to bcc K, fcc In, grey As and Cl₂ molecules.", "The gap of a halide in r²SCAN+rVV10 is typically 25 to 35% too narrow, by our tests."], "caution": "Some of these results are doubtful; see the notes after them.", "structure": {"cell": {"a": 7.486, "c": 18.434}, "sites": [["K", "3a", 0, 0, 0], ["K", "3a", 0, 0, 0.494], ["In", "3a", 0, 0, 0.2193], ["As", "3a", 0, 0, 0.7143], ["Cl", "9b", 0.0341, 0.4291, 0.4548], ["Cl", "9b", 0.0899, 0.7222, 0.298]], "relaxed_in": "r²SCAN+rVV10", "before_relaxation": {"source": "a guess, made by putting other elements into a known structure and scaling its cell", "space_group": "R3", "cell": {"a": 7.52, "c": 19.627}, "sites": [["K", "3a", 0, 0, 0], ["K", "3a", 0, 0, 0.4896], ["In", "3a", 0, 0, 0.2067], ["As", "3a", 0, 0, 0.6969], ["Cl", "9b", 0.0137, 0.3898, 0.4345], ["Cl", "9b", 0.0673, 0.6828, 0.279]]}}, "values": {"formation_energy_eV_per_atom": -1.441, "energy_above_hull_meV_per_atom": 219, "cohesive_energy_eV_per_atom": 2.98, "band_gap_eV": 1.22, "gap_is_direct": true, "least_direct_gap_eV": 1.22, "density_g_per_cm3": 2.68, "volume_Å3_per_atom": 29.82, "magnetic_order": "none", "dimensions_of_bonding": 3, "is_polar": true, "nearest_neighbours_Å": {"As–Cl": 2.46, "In–Cl": 2.88, "K–Cl": 3.12}, "neighbours": {"K1": "6 Cl (3 at 3.12 and 3 at 3.34 Å)", "K2": "6 Cl (3 at 3.18 and 3 at 3.26 Å)", "In": "6 Cl (3 at 2.88 and 3 at 3.06 Å) [InCl₆ octahedron, angles 86 to 97°]", "As": "6 Cl (3 at 2.46 and 3 at 2.57 Å) [AsCl₆ octahedron]", "Cl1": "1 As at 2.46 Å, 1 In at 3.06 Å and 2 K at 3.18 and 3.34 Å", "Cl2": "1 As at 2.57 Å, 1 In at 2.88 Å and 2 K at 3.12 and 3.26 Å"}, "lowest_mixture_of_other_formulas": [{"formula": "K3InCl6", "space_group": "P2_1/c", "share_of_atoms": 0.667, "formation_energy_eV_per_atom": -2.017, "structure_is_from": "the Materials Project"}, {"formula": "AsCl3", "space_group": "P2_12_12_1", "share_of_atoms": 0.133, "formation_energy_eV_per_atom": -0.905, "structure_is_from": "the Materials Project"}, {"formula": "InCl3", "space_group": "C2/m", "share_of_atoms": 0.133, "formation_energy_eV_per_atom": -1.461, "structure_is_by_analogy": true}, {"formula": "As", "share_of_atoms": 0.067}], "energy_above_that_mixture_meV_per_atom": 219}, "notes_on_the_results": {"notes": ["DFT reaches this structure both by itself and after a learned potential has taken the relaxation's first steps. No distortion of lower symmetry was looked for, except any that an order of spins or orbitals brings, so the crystal may be unstable against one.", "The crystal's relaxation moved far from the starting structure.", "Through its 6 Cl, In shares corners with 6 As. Through its 6 Cl, As shares corners with 6 In. That count leaves out K.", "Another structure of this formula, one from the Materials Project in space group Fm-3m, lies 25 meV per atom above the crystal.", "No moments survive from a start with parallel spins.", "The band gap is direct, at Γ."], "on_the_method": {"known_error": "On compounds with a large volume per atom in our tests, it missed measured formation enthalpies by 0.06 eV per atom and volumes by 1.7% on average. Its competing phases and elements may have used any of our builds. Put on one zero, their energies agreed within 0.13 meV per atom in nine of ten, but about one magnetic run in fifty ended in another state."}}, "run_times": {"relaxation_and_ground_state": ["The learned potential PET-MAD, first guess at the structure, which DFT may not use (10 atoms): 12 s on 4 vCPUs (Intel Xeon).", "r²SCAN+rVV10 single point, 3 runs (10 atoms): from 7 s (3×3×3 k-mesh, spin-polarised) to 10 s (5×5×5 k-mesh) on 4 vCPUs (AMD EPYC), summing to 26 s.", "r²SCAN+rVV10 relaxation, 3 runs (10 atoms): from 5 s (3×3×3 k-mesh, 2 steps) to 14 s (3×3×3 k-mesh, 8 steps) on 4 vCPUs (AMD EPYC), summing to 27 s.", "r²SCAN+rVV10 single point with band energies, 2 runs (10 atoms, 3×3×3 k-mesh): 10 s (bands at 3 k-points) and 26 s (bands at 40 k-points) on 4 vCPUs (Intel Xeon).", "Together these used 6.7 vCPU-minutes."]}}